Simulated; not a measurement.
{"step": "cyclo[C(CH2)CCCHCH]* → CH2C(C)CHCHC*", "face": "ScSi(010)", "about": "Part of a network of reactions for the thermal atomic layer deposition of ScSi on itself. The slab was cut from the crystal at rev-vdW-DF2's lattice (a = 3.975, b = 9.870, c = 3.658 Å), and is 7.6 Å thick, with its lowest 50% of atoms held and Sc and Si outermost. In rev-vdW-DF2 it had the lowest surface energy of 26 endings of 9 low-index faces that aren't polar, each in its smallest cell, at chemical potentials midway between those of the film's equilibria with its two neighbouring solids. In rev-vdW-DF2's tests of this slab with Cl, CO and an adatom, a finer k-mesh than the energies' moved an energy of adsorption by up to 0.01 eV (0.6%), a wider cell (where the site was the same) by 0.007 eV (0.3%), and more held layers by 0.02 eV (1.1%), where the percentages are of those energies' mean size. Its low work function can bring the program's warning of density in the vacuum, but 7.5 Å more vacuum moved the energies of HN(CH₃)₂, CH₃ and Br by at most 0.001 eV (0.1% of their binding).", "method": "Plane-wave PAW DFT in our DFT code. rev-vdW-DF2 made the structures and vibrations, from starts that learned potentials proposed, and r²SCAN+rVV10, optB88-vdW and RPBE are single points on those structures. optB88-vdW is close kin to rev-vdW-DF2, so their agreement shows little, and RPBE has no dispersion, so it binds large fragments too weakly. A star marks what is adsorbed. Each fragment is alone in its cell on a clean face, where a film that grows is crowded and rough. Energies are electronic, with no zero-point energy unless they say so. The slab is Sc32Si32, with its lowest 32 atoms held, in a cell of 1.16 nm² by 25 Å, with a dipole correction. Its k-mesh is 2×2 shifted for structures and 3×3 for energies, which are extrapolated from a Gaussian smearing of 0.2 eV. Each energy had a search for lower electronic states. rev-vdW-DF2's also tested for a magnet, and the other methods have spin only where it found one. Wavenumbers are with the slab held still, so by the reduced mass the stretch of a bond to one of its atoms is too low, by up to about half where that atom is much the lighter. Reactants and products are each at their lowest found, and apart, from runs that aren't among those timed here. Atoms count as bonded within 1.22 times the sum of their covalent radii plus 0.1 Å, and hollows of different stacking aren't told apart.", "search": "The learned potential PET-MAD began 18 scans and 40 guesses with the bonds half made, and refined the lowest, which it also tried at 24 other places. Another learned potential climbed from 32 copies of the lowest tops. DFT tried 2 of the lowest paths, and a lower one may exist. Moves between sites and conformers are taken to be faster than the step. One calculator jumped between all these structures, which is the likely cause of any warning on its trajectory's energy.", "known_errors": ["Against 15 barriers of small molecules on Ru, Rh, Ir and NiAl, derived from measurements (three are those of functionals that match molecular beams, one of them RPBE), the mean absolute error was 0.41 eV (46% of the mean size) in rev-vdW-DF2, 0.50 (55%) in r²SCAN+rVV10, 0.35 (39%) in optB88-vdW and 0.16 (18%) in RPBE. On average rev-vdW-DF2 put the 7 from the gas 0.56 eV (77%) too low, the 5 splittings on the surface 0.29 eV (31%) too low and the 3 recombinations 0.28 eV (22%) too high. In rev-vdW-DF2, 29 differences between them of over 0.2 eV (0.87 on average) were 58% off, and 86% had the right sign. So rev-vdW-DF2 missed our pass mark (0.2 eV and 25%, with differences under 50% off and 85% right in sign). RPBE met it. Trends between faces are barely tested. No measured case had a halogen, a precursor or a large ligand, or was on Mo or a silicide.", "A random 162 steps were searched again on PET-MAD alone, about three times as hard and from another seed. In rev-vdW-DF2 its top was over 0.1 eV lower (about 14% of a typical barrier) in 24, and that much higher in 11. Only 10 of the lower ones were converged saddles that lead to the products, and those were at most 0.5 eV lower.", "As a test of the program alone, VASP made r²SCAN+rVV10 single points on the same structures for 1099 steps of smaller fragments without spin. Its barriers differed from our DFT code's by a mean 0.004 eV (0.6% of their mean size), and by at most 0.03."], "outcome": "The top is a saddle that was converged on DFT's forces, with a negative curvature along its mode. DFT relaxations from its two sides gave the structures before and after it. Those could stop at 0.05 eV/Å, so either may be a shelf and no true minimum.", "top_above_the_reactants_eV": {"rev-vdW-DF2": 1.07, "r²SCAN+rVV10": 1.11, "optB88-vdW": 1.01, "RPBE": 1.07, "range": "0.10 eV, 9% of their mean size (0.10 eV without RPBE)"}, "reaction_energy_eV": {"rev-vdW-DF2": 0.51, "r²SCAN+rVV10": 0.53, "optB88-vdW": 0.46, "RPBE": 0.55, "range": "0.09 eV, 18% of their mean size (0.07 eV without RPBE)", "signs": "agree"}, "rates": {"about": "By transition-state theory, at kT/h over the highest in free energy of the top and the two sides, with no tunnelling, diffusion or count of equivalent paths. Where two fragments meet, a constant is per site, and is to be multiplied by both coverages. The adsorbate's atoms vibrate harmonically on a rigid slab, with imaginary modes and those under 50 cm⁻¹ raised to that, which understates the entropy of what is loosely bound.", "°C": [200, 300, 400], "forward": {"rev-vdW-DF2_zero_point_change_to_the_top_eV": -0.08, "rev-vdW-DF2_prefactor_over_the_top_at_300_°C_per_s": "1.5e+13", "log10_rate_constant_per_s": {"rev-vdW-DF2": [2.6, 4.5, 5.8], "r²SCAN+rVV10": [2.1, 4.1, 5.6], "optB88-vdW": [3.2, 5.0, 6.3], "RPBE": [2.6, 4.5, 5.8], "range": [1.1, 0.9, 0.7], "range_without_RPBE": [1.1, 0.9, 0.7]}}, "backward": {"rev-vdW-DF2_zero_point_change_to_the_top_eV": -0.06, "rev-vdW-DF2_prefactor_over_the_top_at_300_°C_per_s": "1.5e+13", "log10_rate_constant_per_s": {"rev-vdW-DF2": [7.8, 8.8, 9.5], "r²SCAN+rVV10": [7.5, 8.6, 9.3], "optB88-vdW": [7.8, 8.8, 9.5], "RPBE": [8.2, 9.1, 9.7], "range": [0.7, 0.5, 0.4], "range_without_RPBE": [0.3, 0.2, 0.2]}}}, "in_rev-vdW-DF2": {"apart": {"cyclo[C(CH2)CCCHCH]*": "C to 1 Sc (×4); C to 2 Sc and 1 Si (×2)", "CH2C(C)CHCHC*": "C to 2 Sc and 2 Si; C to 1 Sc (×3); C to 2 Sc and 1 Si"}, "along_the_path": {"before": {"eV_against_the_top_on_the_structures_mesh": -1.05, "parting_C5–C6_Å": 1.47, "bonded": "C to 1 Sc (×4); C to 2 Sc and 1 Si (×2)"}, "top": {"eV_against_the_top_on_the_structures_mesh": 0.0, "parting_C5–C6_Å": 2.28, "bonded": "C to 1 Sc (×3); C to 2 Sc; C to 3 Sc and 1 Si; C to 2 Sc and 1 Si"}, "after": {"eV_against_the_top_on_the_structures_mesh": -0.24, "parting_C5–C6_Å": 3.03, "bonded": "C to 1 Sc (×4); C to 3 Sc and 1 Si; C to 2 Sc and 1 Si"}}, "at_the_top": {"bonds_to_the_slab_Å": {"C1–Sc(s)": [2.35], "C4–Sc(s)": [2.77, 2.77], "C5–Si(s)": [1.88], "C5–Sc(s)": [2.4, 2.67, 2.74], "C6–Si(s)": [2.02], "C6–Sc(s)": [2.14, 2.39], "C7–Sc(s)": [2.42], "C9–Sc(s)": [2.55]}, "own_bonds_Å": {"C1–C4": 1.44, "C4–C5": 1.45, "C6–C7": 1.41, "C4–C9": 1.44, "C7–C9": 1.41}, "bader_charge_e": -2.93, "bader_charges_e": {"C1": -0.34, "C4": -0.07, "C5": -1.27, "C6": -0.99, "C7": -0.14, "C9": -0.15}, "work_function_eV": {"clean": 2.93, "with_it": 3.31}, "d_band_centre_of_the_bonded_atoms_when_clean_eV": 1.38, "largest_move_of_a_slab_atom_Å": 0.42, "wavenumbers_cm-1": "304i 105 136 208 266 300 347 364 429 467 480 538 626 705 738 763 840 919 990 1075 1157 1226 1253 1372 1391 1410 2990 3017 3065 3073", "structure_Å": "C1 0.00 0.00 2.37; H2 -1.09 -0.05 2.41; H3 0.50 -0.54 3.18; C4 0.55 1.28 2.00; C5 -0.07 2.13 1.01; C6 1.52 3.75 1.20; C7 2.22 3.04 2.20; H8 3.12 3.45 2.69; C9 1.79 1.75 2.56; H10 2.30 1.18 3.34; Sc(s) 0.19 -0.76 0.16; Sc(s) 2.50 1.86 0.11; Si(s) -0.06 1.80 -0.83; Sc(s) -0.21 4.36 0.10; Sc(s) -2.57 1.87 0.08; Si(s) 2.46 4.57 -0.39"}}, "run_times": ["a search for a fragment's poses with the learned potential PET-MAD (74 atoms): 848 s on 16 vCPUs (Intel Xeon).", "a search for a step's saddles with the learned potential PET-MAD (74 atoms): 415 s on 16 vCPUs (Intel Xeon).", "rev-vdW-DF2 search for a saddle and its ends in our DFT code, with the learned potential PET-MAD choosing the steps (74 atoms): 460 s on 16 vCPUs (AMD EPYC).", "rev-vdW-DF2 relaxation of a slab in our DFT code (64 atoms): 66 s on 16 vCPUs (Intel Xeon).", "rev-vdW-DF2 single point on a slab in our DFT code, with a search for lower electronic states, 3 runs (64 to 74 atoms): 26 to 279 s each on 16 vCPUs (AMD EPYC, Intel Xeon).", "r²SCAN+rVV10 single point on a slab in our DFT code, with a search for lower electronic states, 2 runs (64 to 74 atoms): 99 to 246 s each on 16 vCPUs (AMD EPYC, Intel Xeon).", "optB88-vdW single point on a slab in our DFT code, with a search for lower electronic states, 2 runs (64 to 74 atoms): 34 to 128 s each on 16 vCPUs (AMD EPYC, Intel Xeon).", "RPBE single point on a slab in our DFT code, with a search for lower electronic states, 2 runs (64 to 74 atoms): 42 to 48 s each on 16 vCPUs (AMD EPYC, Intel Xeon).", "searches for saddles and their ends with a learned potential, and not DFT (74 atoms): 27 s on one shared H100.", "rev-vdW-DF2 force constants of an adsorbate by finite differences in our DFT code, 2 runs (74 atoms): 393 to 496 s each on 16 vCPUs (AMD EPYC)."]}